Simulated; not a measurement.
{"formula": "Tl4MnPu3O12", "space_group": "Im-3m", "property": "orbital make-up of the electronic states", "method": {"name": "r²SCAN+U (U = 1.7 eV on Mn and 1 eV on Pu), with Löwdin's projections of the states", "program": "dft", "known_error": "We haven't tested it with a U on an f shell, and without a U another choice of orbitals often changes a share by 10 to 60% of itself, and typically moves a centre by 0.1 eV, or by 0.3 for an early metal's d and 0.7 for a metal's p."}, "notes": ["The DFT code projects the states on free atoms' orbitals, made orthogonal by Löwdin's method, and our own script averages over energy, so counts and shares are approximate.", "A shell's centre is the mean energy of the middle 80% of its filled states, over all its element's atoms, and its marks are the means around their 10% and 90% points. Its count includes its share of the bonds, so a formally empty shell has one too.", "What a shell has below the lowest energy that is counted, as in the 2s bands of N, O and F, is left out, so its count can be short.", "Energies are from the valence-band top, and states are counted down to −12 eV, or −17 for Tl 6s. A shell may have gaps between its marks, so its centre is a mean and needn't be a level. Weight in a distant band can pull a mark far out, and the centre too.", "The U lowers the filled states of the shell that it acts on and raises the empty ones, so these figures depend on its size.", "In reality the 5f states of Pu are much changed by spin–orbit coupling and by correlation, which are left out, so their figures are only a rough guide.", "The shares of the highest filled and the lowest empty state are means over any states that are degenerate with them. Those within 0.3 eV can differ, since a flatter band nearby can outweigh that state.", "The rest of the states lies in shells that aren't named, such as most elements' outer s, or in no orbital, as between the atoms. Most metals' empty p shells aren't projected on, so their neighbours' counts and shares take in part of that weight.", "The d shell of Pu is wide enough to take in part of the neighbours' states, so its weight in the filled states can be too high.", "These states are calculated without spin–orbit coupling, which would split Tl 6p.", "The remaining notes are on the crystal's structure and ground state.", "In our tests on oxides, the gap in r²SCAN with a U missed measured ones by 0.5 eV on average, and was about as often too wide as too narrow.", "r²SCAN+U can choose the wrong magnetic order, or give one to a crystal that really has none."], "caution": "The crystal's structure or ground state is in some doubt; see the notes after the results.", "structure": {"cell": {"a": 8.505}, "sites": [["Tl", "8c", 0.25, 0.25, 0.25], ["Mn", "2a", 0, 0, 0], ["Pu", "6b", 0, 0.5, 0.5], ["O", "12d", 0.25, 0, 0.5], ["O", "12e", 0.2683, 0, 0]], "relaxed_in": "r²SCAN+U (U = 1.7 eV on Mn and 1 eV on Pu)", "starting_structure": "a calculated one from the Alexandria database"}, "values": {"filled_shells": {"Tl 6s": {"electrons_per_atom": 1.8, "centre_eV": -2.63, "lower_mark_eV": -5.4, "upper_mark_eV": -0.5}, "Tl 6p": {"electrons_per_atom": 0.5, "centre_eV": -3.17, "lower_mark_eV": -4.9, "upper_mark_eV": -1.2}, "Mn 3d": {"electrons_per_atom": 5.1, "centre_eV": -3.11, "lower_mark_eV": -4.6, "upper_mark_eV": -1.3}, "Pu 6d": {"electrons_per_atom": 1.7, "centre_eV": -4.22, "lower_mark_eV": -5.5, "upper_mark_eV": -2.5}, "Pu 5f": {"electrons_per_atom": 4.7, "centre_eV": -2.17, "lower_mark_eV": -3.7, "upper_mark_eV": -0.6}, "O 2p": {"electrons_per_atom": 4.6, "centre_eV": -2.7, "lower_mark_eV": -4.7, "upper_mark_eV": -1.0}}, "shares_within_0.3_eV_of_the_valence_band_top_percent": {"O 2p": 49, "Pu 5f": 34, "Tl 6s": 13, "Tl 6p": 1, "Mn 3d": 1, "the rest": 3}, "shares_within_0.3_eV_of_the_conduction_band_bottom_percent": {"Pu 5f": 77, "O 2p": 17, "Tl 6p": 1, "Pu 6d": 1, "the rest": 3}, "shares_of_the_highest_filled_state_percent": {"O 2p": 48, "Pu 5f": 30, "Tl 6s": 18, "the rest": 4}, "shares_of_the_lowest_empty_state_percent": {"Pu 5f": 78, "O 2p": 18, "the rest": 3}, "other_spins_edge_below_the_valence_band_top_eV": 0.15, "other_spins_edge_above_the_conduction_band_bottom_eV": 0.91, "top_and_bottom_have_opposite_spins": false}, "ground_state": {"method": "r²SCAN+U", "program": "dft", "energy_above_hull_meV_per_atom": 225, "magnetic_order": "ferromagnetic"}, "notes_on_the_results": {"notes": ["The remaining notes are on the crystal's structure and ground state.", "The ground state's moments on plutonium are the spins alone, without the orbital moments that spin–orbit coupling brings. The real moments on plutonium, and their order, may be quite different, or they may vanish.", "The gap depends on the magnetic order: on the k-points of the final runs in r²SCAN+U, an order with opposed spins at +11.2 meV per Mn or Pu atom has a gap about 0.3 eV wider than the given order's.", "An order of the f orbitals shifts atoms by up to 0.06 Å, which is averaged out in the structure that is given.", "The electrons with a U may settle in several states, and this is the lowest that a search found in this cell."]}, "run_times": {"this_property": ["r²SCAN+U single point with density of states (20 atoms, 5×5×5 k-mesh, 9×9×9 k-mesh for the density of states, spin-polarised): 2.1 min on 16 vCPUs (Intel Xeon)."]}}